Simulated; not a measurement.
{"formula": "CuMnP2S6", "space_group": "C2", "property": "altermagnetism and spin splitting", "method": {"name": "r²SCAN+rVV10", "program": "dft", "known_error": "Its classing of a given order agreed with a second analysis for all 137 antiferromagnets in our tests, so it is as sure as the calculated order and structure."}, "notes": ["In the calculated order, spins are opposed in half of the Mn–Mn pairs at 5.90 Å and in all at 6.03 Å. The real crystal's pattern can be another.", "The remaining notes are on the crystal's structure and ground state.", "r²SCAN+rVV10 can choose the wrong magnetic order, or give one to a crystal that really has none."], "caution": "The crystal's structure or ground state is in some doubt; see the notes after the results.", "structure": {"cell": {"a": 6.034, "b": 10.13, "c": 6.846, "beta": 109.54}, "sites": [["Cu", "2a", 0, 0, 0], ["Mn", "2a", 0, 0.6558, 0], ["P", "4c", 0.0536, 0.3279, 0.1695], ["S", "4c", 0.245, 0.4925, 0.2601], ["S", "4c", 0.2449, 0.8306, 0.2328], ["S", "4c", 0.2386, 0.1573, 0.2466]], "relaxed_in": "r²SCAN+rVV10", "starting_structure": "a calculated one, made by putting other elements into a structure from the Materials Project or the Crystallography Open Database and relaxing it with the learned potential PET-OMat"}, "values": {"is_altermagnet": false, "largest_spin_moment_within_a_sphere_μB": 4.17}, "ground_state": {"method": "r²SCAN+rVV10", "program": "dft", "energy_above_hull_meV_per_atom": 25, "magnetic_order": "antiferromagnetic"}, "notes_on_the_results": {"notes": ["It isn't an altermagnet, since a translation takes one spin's atoms to the other's, which makes the two spins' bands the same at every k-point. None of the orders that were searched is one.", "The remaining notes are on the crystal's structure and ground state.", "Calculated moments can open a gap as narrow as this crystal's in one that is really a metal, as r²SCAN's do in TaSe₂, though a real gap may also be wider."]}}